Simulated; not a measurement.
{"formula": "WNi6Ir", "space_group": "Fmmm", "property": "Bader charges", "method": {"name": "r²SCAN, with Bader's analysis of the density", "program": "our DFT code", "known_error": "In our tests on over 100 crystals, our DFT code's and VASP's mean charges of an element differed by 0.01 e in the median, and by about 0.3 e at most, in perchlorates, where our DFT code's match a calculation with all the electrons."}, "notes": ["A Bader charge is not an oxidation state: in a salt it's usually smaller, and in an alloy it also counts how the atoms share the space.", "Our own script averages the atoms' charges, and gives any maximum of the density on a bond between two like atoms of a non-metal or metalloid to those atoms.", "Electrons between the atoms, as in an electride, count as an atom's unless the density has a maximum there.", "The values leave out spin–orbit coupling."], "values": {"mean_charges_e": {"W": 0.93, "Ni": -0.04, "Ir": -0.68}, "mean_basin_volumes_Å3": {"W": 13.0, "Ni": 10.6, "Ir": 15.9}}, "structure": {"cell": {"a": 5.155, "b": 7.143, "c": 10.071}, "sites": [["W", "4a", 0, 0, 0], ["Ni", "8i", 0, 0, 0.2487], ["Ni", "16j", 0.25, 0.25, 0.128], ["Ir", "4b", 0, 0, 0.5]], "relaxed_in": "r²SCAN", "starting_structure": "a calculated one from the Alexandria database"}, "ground_state": {"method": "r²SCAN", "program": "our DFT code", "energy_above_hull_meV_per_atom": 106, "magnetic_order": "none"}, "run_times": {"this_property": ["Our DFT code, r²SCAN single point with Bader charges (8 atoms, 1,024 k-points): 86 s on 4 vCPUs (Intel Xeon)."]}}